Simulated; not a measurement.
{"formula": "Ca3Bi2Te6", "space_group": "R-3m", "property": "vacancy", "of": {"defect": "Ca vacancy", "site": ["Ca", "6c", 0, 0, 0.2762], "charge": 0}, "method": {"name": "r²SCAN+rVV10 supercell, relaxed in a fixed cell", "program": "dft", "known_error": "In 25 pure metals the vacancy's energy was 0.3 eV from the measured one on average and up to 1.1 eV off, and five vacancies other than O's in compounds with a gap were 0.2 to 1.1 eV too low; no alloy or metallic compound was checked, and of magnetic compounds only two oxides, whose O vacancies were 0.3 and 0.9 eV too high."}, "notes": ["It is in a supercell of 77 atoms that repeats every 11.8 Å.", "In the compound the chemical potential of Ca is at most its element's, and wherever it is lower, the vacancy costs less by as much.", "This functional tends to spread holes that may really be localised, with a distortion and a deep level, and no starting structure was made to localise a single one.", "Only the neutral defect was calculated, though in a crystal with a gap a charged one may cost less.", "An element's sites are numbered in the order in which the structure lists them.", "The values leave out spin–orbit coupling.", "The remaining notes are on the crystal's structure and ground state.", "The ground state's two gaps alone don't show whether spin–orbit coupling has inverted the bands.", "Without spin–orbit coupling, the gap in r²SCAN+rVV10 of a compound of Pb, Bi or Po can be far wider than the real one, as it is in PbTe and Bi₂Te₃.", "With spin–orbit coupling a gap in r²SCAN+rVV10 is usually too narrow, unless the bands are inverted, so it needn't be nearer the real one than the gap without."], "caution": "Some of these results are doubtful; see the notes after them.", "values": {"formation_energy_with_its_atom_put_in_its_element_eV": 4.81, "the_same_with_no_atom_moved_eV": 5.07, "element_as": "fcc Ca (space group Fm-3m)", "change_of_net_moment_muB": 0.0}, "structure": {"cell": {"a": 4.446, "c": 64.549}, "sites": [["Ca", "3a", 0, 0, 0], ["Ca", "6c", 0, 0, 0.2762], ["Bi", "6c", 0, 0, 0.4509], ["Te", "6c", 0, 0, 0.0858], ["Te", "6c", 0, 0, 0.1899], ["Te", "6c", 0, 0, 0.3619]], "relaxed_in": "r²SCAN+rVV10", "starting_structure": "a calculated one, made by putting other elements into a structure from the Materials Project or the Crystallography Open Database and relaxing it with the learned potential PET-OMat"}, "ground_state": {"method": "r²SCAN+rVV10", "program": "dft", "energy_above_hull_meV_per_atom": 15, "magnetic_order": "none"}, "notes_on_the_results": {"notes": ["Of the sites that DFT relaxed, the cheapest is Ca2.", "Relaxing moves the nearest atoms: 6 Te by 0.03 Å outwards on average.", "The crystal's gap in r²SCAN+rVV10 is 1.15 eV, and the vacancy leaves 2.0 holes in the valence band or near it. Electrons or holes crowd the band of so small a cell, and an estimate of that, 0.54 eV, has been taken off the energy. Even so, the vacancy's energy can lie 0.5 eV from a lone one's.", "A learned potential (PET-OMat) gave DFT its first guesses, and found no other low minimum by pushing the atoms around this vacancy. Five further starting structures for DFT had a new bond between two of the vacancy's anions. Those gave no clearly lower form. Also relaxed: Ca1, 0.41 eV higher (its largest move is Ca's 0.07 Å)."]}, "run_times": {"this_property": ["The learned potential PET-OMat, relaxations of a supercell with a vacancy (76 atoms, 2 defect positions): 47 s on 16 vCPUs (AMD EPYC).", "r²SCAN+rVV10 relaxation in a fixed cell, 8 runs (4 k-points): from 39 s (76 atoms, 5 steps) to 1.9 min (76 atoms, 8 steps) on 16 vCPUs (AMD EPYC), summing to 12 min.", "r²SCAN+rVV10 single point, 17 runs (76 atoms): from 28 s (4 k-points) to 2.1 min (4 k-points, spin-polarised) on 16 vCPUs (AMD EPYC), summing to 21 min.", "r²SCAN+rVV10 single point, 2 runs (11 atoms): 23 s (84 k-points) and 24 s (28 k-points) on 4 vCPUs (Intel Xeon).", "Together these used 9.3 vCPU-hours.", "Its runs, timed or not, include those on the perfect crystal, but not any shared ones behind its element's energy."]}}